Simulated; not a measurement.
{"formula": "C9H14CdN3NaO10", "space_group": "P-1", "property": "band gap", "method": {"name": "HSE06, without phonons or spin–orbit coupling, but for the values that name the coupling", "program": "dft"}, "notes": ["HSE06's band edges were sought on its k-mesh, at points where the ground state's bands lie at or near their edges, and where its own levels pointed to a narrower gap. So a place that symmetry doesn't fix is usually taken from those bands, and is only rough.", "Coordinates of k are in the reciprocal axes of the conventional cell."], "caution": "The crystal's structure or ground state is in some doubt; see the notes after the results.", "structure": {"cell": {"a": 7.923, "b": 9.568, "c": 9.769, "alpha": 94.92, "beta": 90.77, "gamma": 110.62}, "sites": [["Na", "2i", 0.0326, 0.3131, 0.1781], ["Cd", "2i", 0.5017, 0.6816, 0.7356], ["C", "2i", 0.0053, 0.6564, 0.3608], ["C", "2i", 0.0187, 0.2007, 0.578], ["C", "2i", 0.1743, 0.4635, 0.6821], ["C", "2i", 0.2212, 0.9399, 0.5919], ["C", "2i", 0.2293, 0.0213, 0.361], ["C", "2i", 0.3349, 0.1792, 0.849], ["C", "2i", 0.397, 0.2248, -0.0025], ["C", "2i", 0.4418, 0.0979, 0.7688], ["C", "2i", 0.4559, 0.1658, 0.53], ["O", "2i", 0.1498, 0.8527, 0.6761], ["O", "2i", 0.1574, 0.808, 0.0136], ["O", "2i", 0.1573, 0.0016, 0.2447], ["O", "2i", 0.1844, 0.5718, 0.7681], ["O", "2i", 0.219, 0.5502, 0.1043], ["O", "2i", 0.2779, 0.4217, 0.3488], ["O", "2i", 0.3152, 0.4526, 0.6279], ["O", "2i", 0.3389, 0.3174, 0.0639], ["O", "2i", 0.4073, 0.7249, 0.4362], ["O", "2i", 0.4985, 0.8284, 0.9458], ["N", "2i", 0.1517, 0.9222, 0.4585], ["N", "2i", 0.3745, 0.0642, 0.6246], ["N", "2i", 0.3817, 0.1386, 0.4002], ["H", "2i", 0.0732, 0.6137, 0.4364], ["H", "2i", 0.0906, 0.1614, 0.6521], ["H", "2i", 0.0907, 0.676, 0.2727], ["H", "2i", 0.0933, 0.2206, 0.4849], ["H", "2i", 0.1513, 0.8757, 0.0922], ["H", "2i", 0.1855, 0.6223, 0.0566], ["H", "2i", 0.1921, 0.1074, 0.8475], ["H", "2i", 0.2762, 0.5011, 0.0394], ["H", "2i", 0.2853, 0.8395, 0.9937], ["H", "2i", 0.2961, 0.4311, 0.4496], ["H", "2i", 0.3183, 0.5256, 0.3277], ["H", "2i", 0.3423, 0.2803, 0.8013], ["H", "2i", 0.4305, -0.0066, 0.8104], ["H", "2i", 0.4168, 0.8307, 0.2308]], "relaxed_in": "r²SCAN+rVV10", "starting_structure": "a measured one from the Crystallography Open Database"}, "values": {"band_gap_eV": 6.28, "gap_type": "indirect", "valence_top_at": "zone-boundary point k = (0, 0, 0.5)", "conduction_bottom_at": "near k = (−0.47, 0.27, 0.39)", "least_direct_gap_eV": 6.36, "least_direct_gap_at": "zone-boundary point k = (0, 0, 0.5)", "band_gap_with_spin_orbit_eV": 6.28}, "ground_state": {"method": "r²SCAN+rVV10", "program": "dft", "energy_above_hull_meV_per_atom": 99, "band_gap_eV": 5.17, "magnetic_order": "none"}, "notes_on_the_results": {"notes": ["Spin–orbit coupling doesn't change the gap in r²SCAN on this structure, and so is taken not to change HSE06's.", "The remaining notes are on the crystal's structure and ground state.", "Its volume ends 5% smaller than in the measured structure from which it began."], "on_the_method": {"known_error": "In our tests on 19 crystals other than halides to which it gave over 6 eV, HSE06 missed the measured gap, mostly an edge of absorption, by 0.65 eV on average, and was usually too narrow."}}, "run_times": {"this_property": ["HSE06 single point with band energies (76 atoms, 8 k-points, bands at 6 k-points): 31 s on 32 vCPUs (AMD EPYC).", "r²SCAN single point, 2 runs (76 atoms): 13 s (18 k-points) and 27 s (60 k-points) on 16 vCPUs (AMD EPYC).", "r²SCAN single point with band energies, 3 runs (76 atoms, 18 k-points): from 27 s (bands at 37 k-points) to 54 s (bands at 95 k-points) on 16 vCPUs (AMD EPYC), summing to 1.8 min.", "r²SCAN+SOC single point with band energies (76 atoms, 18 k-points, with a search for the band edges over many further k-points): 52 s on 16 vCPUs (AMD EPYC).", "Together these used 70 vCPU-minutes.", "Of these, the runs added for a study of the band edges with spin–orbit coupling (methods run: r²SCAN, r²SCAN+SOC) used 54 vCPU-minutes.", "A calculation may also rest on runs that weren't added for it."]}}